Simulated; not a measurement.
{"formula": "BaCaZnO3", "space_group": "Cmcm", "property": "Bader charges", "method": {"name": "r²SCAN, with Bader's analysis of the density", "program": "our DFT code", "known_error": "In our tests on over 100 crystals, our DFT code's and VASP's mean charges of an element differed by 0.01 e in the median, and by about 0.3 e at most, in perchlorates, where our DFT code's match a calculation with all the electrons."}, "notes": ["A Bader charge is not an oxidation state: in a salt it's usually smaller, and in an alloy it also counts how the atoms share the space.", "Our own script averages the atoms' charges, and gives any maximum of the density on a bond between two like atoms of a non-metal or metalloid to those atoms.", "The remaining notes are on the crystal's structure and ground state.", "The gap in r²SCAN is typically 20 to 30% too narrow, by our tests."], "values": {"mean_charges_e": {"Ba": 1.55, "Ca": 1.53, "Zn": 1.11, "O": -1.4}, "mean_basin_volumes_Å3": {"Ba": 24.4, "Ca": 11.4, "Zn": 10.3, "O": 16.2}}, "structure": {"cell": {"a": 3.517, "b": 11.813, "c": 9.103}, "sites": [["Ba", "4c", 0, 0.254, 0.25], ["Ca", "4a", 0, 0, 0], ["Zn", "4c", 0, 0.5268, 0.25], ["O", "4c", 0, 0.9373, 0.25], ["O", "8f", 0, 0.3779, 0.5789]], "relaxed_in": "r²SCAN", "starting_structure": "a calculated one from the Alexandria database"}, "ground_state": {"method": "r²SCAN", "program": "our DFT code", "energy_above_hull_meV_per_atom": 86, "magnetic_order": "none"}, "run_times": {"this_property": ["Our DFT code, r²SCAN single point with Bader charges (12 atoms, 192 k-points): 19 s on 4 vCPUs (AMD EPYC)."]}}